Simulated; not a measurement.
{"formula": "FrHgAs", "space_group": "P6_3/mmc", "property": "electric field gradients and quadrupole couplings", "method": {"name": "r²SCAN+rVV10", "program": "dft", "known_error": "These runs use's own PAW data, which differ from the ground state's."}, "notes": ["The gradients are for atoms at rest. Vzz is the tensor's principal value of largest size. A coupling is the size of eQVzz/h, for the isotope's tabulated quadrupole moment Q (Stone, IAEA, INDC(NDS)-0833, 2021).", "Spin–orbit coupling is left out, which can move the gradients at and beside Hg. In our tests it moved some heavy elements' by next to nothing, and Bi's in Bi₂Se₃ by over half.", "We haven't compared a gradient at Fr and Hg with measurement, so the known error doesn't cover it.", "The remaining notes are on the crystal's structure and ground state.", "Nearly all the compounds of Fr from which the hull is built are copies of like elements' compounds, so a missing competing phase is likelier than usual.", "The ground state's two gaps alone don't show whether spin–orbit coupling has inverted the bands."], "caution": "Some of these results are doubtful; see the notes after them.", "structure": {"cell": {"a": 4.585, "c": 11.655}, "sites": [["Fr", "2a", 0, 0, 0], ["Hg", "2c", "1/3", "2/3", 0.25], ["As", "2d", "1/3", "2/3", 0.75]], "relaxed_in": "r²SCAN+rVV10", "starting_structure": "a guess, made by putting other elements into another crystal's structure, with its cell estimated from like compounds, by learned potentials and a fit to DFT's volumes"}, "values": {"sites": {"Fr": {"Vzz_1e21_V_per_m2": -25.0, "asymmetry": 0.0}, "Hg": {"Vzz_1e21_V_per_m2": 50.3, "asymmetry": 0.0, "Vzz_axis": "along c", "isotope": "201Hg", "quadrupole_coupling_size_MHz": 471, "highest_NQR_line_MHz": 236}, "As": {"Vzz_1e21_V_per_m2": -22.3, "asymmetry": 0.0, "isotope": "75As", "quadrupole_coupling_size_MHz": 168, "highest_NQR_line_MHz": 83.9}}}, "ground_state": {"method": "r²SCAN+rVV10", "program": "dft", "energy_above_hull_meV_per_atom": 0, "magnetic_order": "none"}, "notes_on_the_results": {"notes": ["At Fr and As, a coarser mesh of k-points may change the gradient by up to a quarter, or by 0.04 × 10²¹ V/m² where it is small.", "The remaining notes are on the crystal's structure and ground state.", "The ground state's bands, in r²SCAN+rVV10, touch or overlap only slightly, and that functional can close a real gap."]}, "run_times": {"this_property": ["r²SCAN+rVV10 single point with electric field gradients (6 atoms, 2,268 k-points): 35 s on 4 vCPUs (Intel Xeon).", "r²SCAN+rVV10 single point with electric field gradients on a coarser k-mesh as a check (6 atoms, 1,176 k-points): 18 s on 4 vCPUs (Intel Xeon).", "Together these used 3.5 vCPU-minutes."]}}